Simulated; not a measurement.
{"material": "amorphous InPO₄ on GaN", "family": "amorphous insulators on GaN and silicon carbide", "design": {"channel": "GaN", "host": "P", "guest": "In", "share": 0.5, "nitrogen": 0}, "what": "one periodic stack of amorphous InPO₄ and GaN(0001), with two interfaces", "formula": "Ga120In20H18N120O89P20", "method": "Quenched from the melt with the learned potential PET-MAD, and partly relaxed in r²SCAN with the channel's inner planes held. The barriers use this stack's line-up, HSE06 edges for the channel, and dielectric-dependent PBE0 edges for the vibrating glass. The channel is two mirrored halves, whose backs are capped with hydrogen and face each other across a gap.", "check_against_measurements": {"summary": "Barriers for holes were compared with 18 photoemission values from three groups, mostly of simple oxides on GaN. A change of insulator within one group's values was 0.63 eV off, against 1.03 eV for predicting no change, but among the metal oxides alone it was hardly better than predicting no change. Barriers for electrons failed the same check (1.6 eV off, no better than no change), and oxynitrides, the interface's own dipole and the other properties are unchecked.", "properties": {"barrier for holes": {"bar": "missed, with an error in a change of 0.63 eV, where 0.5 was allowed and predicting no change gives 1.03", "least_change_taken_as_resolved": "0.65 eV"}}, "failed": {"barrier for electrons": "an error in a change of 1.63 eV, against a bar of 0.50 and 1.60 for predicting no change"}}, "known_limit": "Against 12 measured cases on GaN and SiC, ten of this method's conduction edges were within about 0.8 eV, as often high as low. MgO's was about 3 eV too low, and that of an oxide of Al and Ti 1.5 eV too high. So a change in the barrier for electrons between insulators was no better than predicting none.", "caveats": ["By our own rule, a cell is partly crystallised if its cations' strongest Bragg peak is over half a perfect crystal's. Glassy ones have 0.15 to 0.4 of it, and some lie between.", "The hybrid's gaps of these glasses can miss those of real films by about 2 eV either way. Silica's is 9.9 eV against a measured 8.9 (Afanas'ev and Stesmans, 2000), and MgO's barriers on GaN are 2.3 eV for holes and 0.1 for electrons, against a measured 1.2 and 2.8 (Supardan and colleagues, 2019)."], "quench_ps": 13.8, "partly_crystallised": false, "strongest_bragg_peak_of_the_cations": 0.171, "barriers_ev": {"electrons": 0.881, "holes": 1.958}, "r2scan_gap_at_one_k_point_ev": 2.27, "largest_force_left_ev_angstrom": 0.236, "structure_from_learned_potential": {"lattice_angstrom": [[9.567, 5.524, 0.0], [-9.567, 5.524, 0.0], [0.0, 0.0, 48.871]], "sites_fractional": [["Ga", 0.9984, 0.496, 0.5738], ["Ga", 0.1651, 0.8349, 0.5712], ["Ga", 0.9962, 0.0006, 0.5755], ["Ga", 0.1672, 0.334, 0.5744], ["Ga", 0.3301, 0.6685, 0.574], ["Ga", 0.328, 0.1619, 0.5751], ["Ga", 0.5019, 0.4987, 0.5739], ["Ga", 0.6661, 0.8306, 0.5749], ["Ga", 0.5034, 0.0004, 0.572], ["Ga", 0.6639, 0.3283, 0.5726], ["Ga", 0.8386, 0.666, 0.575], ["Ga", 0.8326, 0.1674, 0.5729], ["N", 0.1621, 0.6655, 0.5606], ["N", 0.3357, 0.0005, 0.5606], ["N", 0.1647, 0.1642, 0.5613], ["N", 0.3371, 0.5038, 0.5611], ["N", 0.4995, 0.8317, 0.5609], ["N", 0.4958, 0.3277, 0.5615], ["N", 0.6713, 0.665, 0.5618], ["N", 0.8285, 0.9988, 0.5611], ["N", 0.6671, 0.1665, 0.559], ["N", 0.8307, 0.4968, 0.561], ["N", 0.9969, 0.8333, 0.5606], ["N", 0.9991, 0.3323, 0.5605], ["Ga", 0.1661, 0.6661, 0.5208], ["Ga", 0.3342, 0.001, 0.5207], ["Ga", 0.1662, 0.1661, 0.5215], ["Ga", 0.3338, 0.5004, 0.5214], ["Ga", 0.5001, 0.8327, 0.5211], ["Ga", 0.4989, 0.3322, 0.5212], ["Ga", 0.6677, 0.6665, 0.5216], ["Ga", 0.8326, 0.9995, 0.5213], ["Ga", 0.6672, 0.1669, 0.52], ["Ga", 0.8332, 0.5, 0.5211], ["Ga", 0.9985, 0.8333, 0.521], ["Ga", 0.0001, 0.3333, 0.521], ["N", 0.0, 0.5, 0.5079], ["N", 0.1667, 0.8333, 0.5079], ["N", 0.0, 0.0, 0.5079], ["N", 0.1667, 0.3333, 0.5079], ["N", 0.3333, 0.6667, 0.5079], ["N", 0.3333, 0.1667, 0.5079], ["N", 0.5, 0.5, 0.5079], ["N", 0.6667, 0.8333, 0.5079], ["N", 0.5, 0.0, 0.5079], ["N", 0.6667, 0.3333, 0.5079], ["N", 0.8333, 0.6667, 0.5079], ["N", 0.8333, 0.1667, 0.5079], ["Ga", 0.0, 0.5, 0.4678], ["Ga", 0.1667, 0.8333, 0.4678], ["Ga", 0.0, 0.0, 0.4678], ["Ga", 0.1667, 0.3333, 0.4678], ["Ga", 0.3333, 0.6667, 0.4678], ["Ga", 0.3333, 0.1667, 0.4678], ["Ga", 0.5, 0.5, 0.4678], ["Ga", 0.6667, 0.8333, 0.4678], ["Ga", 0.5, 0.0, 0.4678], ["Ga", 0.6667, 0.3333, 0.4678], ["Ga", 0.8333, 0.6667, 0.4678], ["Ga", 0.8333, 0.1667, 0.4678], ["N", 0.1667, 0.6667, 0.4547], ["N", 0.3333, 1.0, 0.4547], ["N", 0.1667, 0.1667, 0.4547], ["N", 0.3333, 0.5, 0.4547], ["N", 0.5, 0.8333, 0.4547], ["N", 0.5, 0.3333, 0.4547], ["N", 0.6667, 0.6667, 0.4547], ["N", 0.8333, 1.0, 0.4547], ["N", 0.6667, 0.1667, 0.4547], ["N", 0.8333, 0.5, 0.4547], ["N", 0.0, 0.8333, 0.4547], ["N", 1.0, 0.3333, 0.4547], ["Ga", 0.1667, 0.6667, 0.4147], ["Ga", 0.3333, 1.0, 0.4147], ["Ga", 0.1667, 0.1667, 0.4147], ["Ga", 0.3333, 0.5, 0.4147], ["Ga", 0.5, 0.8333, 0.4147], ["Ga", 0.5, 0.3333, 0.4147], ["Ga", 0.6667, 0.6667, 0.4147], ["Ga", 0.8333, 1.0, 0.4147], ["Ga", 0.6667, 0.1667, 0.4147], ["Ga", 0.8333, 0.5, 0.4147], ["Ga", 0.0, 0.8333, 0.4147], ["Ga", 1.0, 0.3333, 0.4147], ["N", 0.0, 0.5, 0.4016], ["N", 0.1667, 0.8333, 0.4016], ["N", 0.0, 0.0, 0.4016], ["N", 0.1667, 0.3333, 0.4016], ["N", 0.3333, 0.6667, 0.4016], ["N", 0.3333, 0.1667, 0.4016], ["N", 0.5, 0.5, 0.4016], ["N", 0.6667, 0.8333, 0.4016], ["N", 0.5, 0.0, 0.4016], ["N", 0.6667, 0.3333, 0.4016], ["N", 0.8333, 0.6667, 0.4016], ["N", 0.8333, 0.1667, 0.4016], ["Ga", 0.0, 0.5, 0.3615], ["Ga", 0.1667, 0.8333, 0.3615], ["Ga", 0.0, 0.0, 0.3615], ["Ga", 0.1667, 0.3333, 0.3615], ["Ga", 0.3333, 0.6667, 0.3615], ["Ga", 0.3333, 0.1667, 0.3615], ["Ga", 0.5, 0.5, 0.3615], ["Ga", 0.6667, 0.8333, 0.3615], ["Ga", 0.5, 0.0, 0.3615], ["Ga", 0.6667, 0.3333, 0.3615], ["Ga", 0.8333, 0.6667, 0.3615], ["Ga", 0.8333, 0.1667, 0.3615], ["N", 0.1667, 0.6667, 0.3484], ["N", 0.3333, 1.0, 0.3484], ["N", 0.1667, 0.1667, 0.3484], ["N", 0.3333, 0.5, 0.3484], ["N", 0.5, 0.8333, 0.3484], ["N", 0.5, 0.3333, 0.3484], ["N", 0.6667, 0.6667, 0.3484], ["N", 0.8333, 1.0, 0.3484], ["N", 0.6667, 0.1667, 0.3484], ["N", 0.8333, 0.5, 0.3484], ["N", 0.0, 0.8333, 0.3484], ["N", 1.0, 0.3333, 0.3484], ["H", 0.3333, 1.0, 0.3276], ["H", 0.1667, 0.1667, 0.3276], ["H", 0.3333, 0.5, 0.3276], ["H", 0.5, 0.8333, 0.3276], ["H", 0.6667, 0.6667, 0.3276], ["H", 0.6667, 0.1667, 0.3276], ["H", 0.8333, 0.5, 0.3276], ["H", 0.0, 0.8333, 0.3276], ["H", 1.0, 0.3333, 0.3276], ["Ga", 0.0102, 0.5052, 0.9995], ["Ga", 0.1691, 0.8323, 0.0014], ["Ga", 0.009, 0.004, 0.0028], ["Ga", 0.1743, 0.337, 0.9977], ["Ga", 0.3379, 0.6689, 0.0005], ["Ga", 0.3396, 0.1674, 0.9982], ["Ga", 0.5172, 0.5084, 0.9974], ["Ga", 0.6719, 0.8382, 0.0015], ["Ga", 0.505, 0.0016, 0.0006], ["Ga", 0.6705, 0.3335, 0.9999], ["Ga", 0.8273, 0.6653, 0.0009], ["Ga", 0.8386, 0.169, 0.0019], ["N", 0.1714, 0.6673, 0.0148], ["N", 0.3362, 0.0011, 0.0128], ["N", 0.1782, 0.1742, 0.0134], ["N", 0.3452, 0.5036, 0.011], ["N", 0.5029, 0.8363, 0.0135], ["N", 0.5047, 0.3364, 0.0121], ["N", 0.6712, 0.6734, 0.015], ["N", 0.8409, 0.0024, 0.0143], ["N", 0.6703, 0.1681, 0.0142], ["N", 0.8381, 0.5022, 0.0111], ["N", 0.9988, 0.8281, 0.0133], ["N", 0.0075, 0.3385, 0.0128], ["Ga", 0.1673, 0.6664, 0.0537], ["Ga", 0.3339, 0.0009, 0.0529], ["Ga", 0.1696, 0.1691, 0.053], ["Ga", 0.3354, 0.5001, 0.0518], ["Ga", 0.4998, 0.8337, 0.0533], ["Ga", 0.5001, 0.3339, 0.0522], ["Ga", 0.6666, 0.667, 0.0539], ["Ga", 0.8341, 0.0, 0.0537], ["Ga", 0.6669, 0.1668, 0.0535], ["Ga", 0.8342, 0.5001, 0.0526], ["Ga", 0.9996, 0.8321, 0.0534], ["Ga", 0.0019, 0.3345, 0.0527], ["N", 0.0, 0.5, 0.0662], ["N", 0.1667, 0.8333, 0.0662], ["N", 0.0, 0.0, 0.0662], ["N", 0.1667, 0.3333, 0.0662], ["N", 0.3333, 0.6667, 0.0662], ["N", 0.3333, 0.1667, 0.0662], ["N", 0.5, 0.5, 0.0662], ["N", 0.6667, 0.8333, 0.0662], ["N", 0.5, 0.0, 0.0662], ["N", 0.6667, 0.3333, 0.0662], ["N", 0.8333, 0.6667, 0.0662], ["N", 0.8333, 0.1667, 0.0662], ["Ga", 0.0, 0.5, 0.1063], ["Ga", 0.1667, 0.8333, 0.1063], ["Ga", 0.0, 0.0, 0.1063], ["Ga", 0.1667, 0.3333, 0.1063], ["Ga", 0.3333, 0.6667, 0.1063], ["Ga", 0.3333, 0.1667, 0.1063], ["Ga", 0.5, 0.5, 0.1063], ["Ga", 0.6667, 0.8333, 0.1063], ["Ga", 0.5, 0.0, 0.1063], ["Ga", 0.6667, 0.3333, 0.1063], ["Ga", 0.8333, 0.6667, 0.1063], ["Ga", 0.8333, 0.1667, 0.1063], ["N", 0.1667, 0.6667, 0.1194], ["N", 0.3333, 1.0, 0.1194], ["N", 0.1667, 0.1667, 0.1194], ["N", 0.3333, 0.5, 0.1194], ["N", 0.5, 0.8333, 0.1194], ["N", 0.5, 0.3333, 0.1194], ["N", 0.6667, 0.6667, 0.1194], ["N", 0.8333, 1.0, 0.1194], ["N", 0.6667, 0.1667, 0.1194], ["N", 0.8333, 0.5, 0.1194], ["N", 0.0, 0.8333, 0.1194], ["N", 1.0, 0.3333, 0.1194], ["Ga", 0.1667, 0.6667, 0.1594], ["Ga", 0.3333, 1.0, 0.1594], ["Ga", 0.1667, 0.1667, 0.1594], ["Ga", 0.3333, 0.5, 0.1594], ["Ga", 0.5, 0.8333, 0.1594], ["Ga", 0.5, 0.3333, 0.1594], ["Ga", 0.6667, 0.6667, 0.1594], ["Ga", 0.8333, 1.0, 0.1594], ["Ga", 0.6667, 0.1667, 0.1594], ["Ga", 0.8333, 0.5, 0.1594], ["Ga", 0.0, 0.8333, 0.1594], ["Ga", 1.0, 0.3333, 0.1594], ["N", 0.0, 0.5, 0.1725], ["N", 0.1667, 0.8333, 0.1725], ["N", 0.0, 0.0, 0.1725], ["N", 0.1667, 0.3333, 0.1725], ["N", 0.3333, 0.6667, 0.1725], ["N", 0.3333, 0.1667, 0.1725], ["N", 0.5, 0.5, 0.1725], ["N", 0.6667, 0.8333, 0.1725], ["N", 0.5, 0.0, 0.1725], ["N", 0.6667, 0.3333, 0.1725], ["N", 0.8333, 0.6667, 0.1725], ["N", 0.8333, 0.1667, 0.1725], ["Ga", 0.0, 0.5, 0.2126], ["Ga", 0.1667, 0.8333, 0.2126], ["Ga", 0.0, 0.0, 0.2126], ["Ga", 0.1667, 0.3333, 0.2126], ["Ga", 0.3333, 0.6667, 0.2126], ["Ga", 0.3333, 0.1667, 0.2126], ["Ga", 0.5, 0.5, 0.2126], ["Ga", 0.6667, 0.8333, 0.2126], ["Ga", 0.5, 0.0, 0.2126], ["Ga", 0.6667, 0.3333, 0.2126], ["Ga", 0.8333, 0.6667, 0.2126], ["Ga", 0.8333, 0.1667, 0.2126], ["N", 0.1667, 0.6667, 0.2257], ["N", 0.3333, 1.0, 0.2257], ["N", 0.1667, 0.1667, 0.2257], ["N", 0.3333, 0.5, 0.2257], ["N", 0.5, 0.8333, 0.2257], ["N", 0.5, 0.3333, 0.2257], ["N", 0.6667, 0.6667, 0.2257], ["N", 0.8333, 1.0, 0.2257], ["N", 0.6667, 0.1667, 0.2257], ["N", 0.8333, 0.5, 0.2257], ["N", 0.0, 0.8333, 0.2257], ["N", 1.0, 0.3333, 0.2257], ["H", 0.3333, 1.0, 0.2465], ["H", 0.1667, 0.1667, 0.2465], ["H", 0.3333, 0.5, 0.2465], ["H", 0.5, 0.8333, 0.2465], ["H", 0.6667, 0.6667, 0.2465], ["H", 0.6667, 0.1667, 0.2465], ["H", 0.8333, 0.5, 0.2465], ["H", 0.0, 0.8333, 0.2465], ["H", 1.0, 0.3333, 0.2465], ["P", 0.261, 0.4669, 0.8547], ["O", 0.8043, 0.6941, 0.797], ["O", 0.5657, 0.3262, 0.6739], ["In", 0.9575, 0.4394, 0.8421], ["O", 0.6805, 0.6803, 0.6529], ["O", 0.4481, 0.0982, 0.6997], ["O", 0.653, 0.2593, 0.7577], ["O", 0.8035, 0.1804, 0.6104], ["O", 0.7868, 0.0684, 0.789], ["P", 0.259, 0.301, 0.6753], ["O", 0.0042, 0.7056, 0.8848], ["O", 0.7763, 0.1063, 0.7151], ["P", 0.7967, 0.596, 0.8191], ["P", 0.0724, 0.839, 0.744], ["P", 0.6696, 0.3775, 0.7391], ["P", 0.8837, 0.7246, 0.8762], ["O", 0.6357, 0.0215, 0.8774], ["O", 0.8138, 0.4753, 0.6512], ["O", 0.3496, 0.5088, 0.8267], ["In", 0.1178, 0.1181, 0.7622], ["In", 0.4935, 0.7301, 0.82], ["O", 0.0482, 0.5399, 0.9616], ["P", 0.2277, 0.9796, 0.6286], ["O", 0.947, 0.0265, 0.9305], ["O", 0.3727, 0.8719, 0.8788], ["O", 0.5448, 0.1655, 0.92], ["O", 0.2962, 0.2745, 0.7753], ["O", 0.4721, 0.3133, 0.8761], ["O", 0.1265, 0.9688, 0.6523], ["O", 0.3991, 0.1622, 0.9614], ["O", 0.7928, 0.9015, 0.7335], ["O", 0.5985, 0.7392, 0.7738], ["O", 0.1945, 0.3553, 0.6978], ["In", 0.6882, 0.6999, 0.9368], ["O", 0.9023, 0.7906, 0.9474], ["O", 0.4759, 0.7189, 0.6523], ["O", 0.3712, 0.5213, 0.8773], ["O", 0.1908, 0.6938, 0.9214], ["O", 0.9545, 0.9697, 0.6108], ["In", 0.6262, 0.4803, 0.641], ["O", 0.2728, 0.7893, 0.6893], ["O", 0.8121, 0.4032, 0.8699], ["O", 0.0878, 0.4972, 0.7113], ["O", 0.6294, 0.548, 0.9661], ["O", 0.8414, 0.1577, 0.9653], ["O", 0.3131, 0.2152, 0.693], ["O", 0.1486, 0.2112, 0.6559], ["In", 0.7016, 0.102, 0.7549], ["O", 0.9397, 0.2885, 0.8153], ["P", 0.3912, 0.1727, 0.8616], ["In", 0.7147, 0.2388, 0.8932], ["O", 0.6215, 0.773, 0.6104], ["In", 0.2442, 0.6888, 0.7253], ["O", 0.3994, 0.6585, 0.7394], ["O", 0.9684, 0.3165, 0.6751], ["O", 0.8421, 0.0516, 0.8383], ["O", 0.1602, 0.8576, 0.6086], ["O", 0.3135, 0.6762, 0.9631], ["P", 0.4693, 0.2423, 0.6971], ["O", 0.6608, 0.1561, 0.6521], ["O", 0.6482, 0.4912, 0.8282], ["O", 0.5415, 0.0254, 0.6095], ["P", 0.1078, 0.4286, 0.6864], ["P", 0.9342, 0.575, 0.6306], ["O", 0.1822, 0.3413, 0.9606], ["O", 0.1655, 0.777, 0.7509], ["In", 0.9489, 0.0249, 0.649], ["O", 0.4906, 0.4706, 0.6113], ["O", 0.8686, 0.6998, 0.8444], ["O", 0.9362, 0.0281, 0.6912], ["In", 0.7794, 0.3066, 0.6799], ["P", 0.1825, 0.6779, 0.9521], ["In", 0.2007, 0.8616, 0.8982], ["P", 0.4961, 0.9719, 0.8618], ["O", 0.9932, 0.1492, 0.7366], ["O", 0.741, 0.6209, 0.8902], ["O", 0.665, 0.8331, 0.9101], ["O", 0.3354, 0.9594, 0.6457], ["O", 0.1327, 0.9609, 0.9234], ["O", 0.0572, 0.6744, 0.6477], ["O", 0.4998, 0.9158, 0.8339], ["P", 0.8747, 0.0405, 0.718], ["O", 0.3892, 0.4205, 0.6631], ["O", 0.2017, 0.5253, 0.664], ["O", 0.0303, 0.1298, 0.8022], ["O", 0.6593, 0.8327, 0.9647], ["O", 0.1776, 0.8046, 0.9645], ["O", 0.5161, 0.3235, 0.7244], ["In", 0.2503, 0.2751, 0.8148], ["O", 0.2717, 0.0581, 0.877], ["O", 0.3005, 0.6613, 0.6109], ["O", 0.2977, 0.1201, 0.6134], ["O", 0.6221, 0.7304, 0.8488], ["In", 0.2361, 0.9505, 0.6871], ["O", 0.8442, 0.1797, 0.9118], ["P", 0.481, 0.7635, 0.7624], ["O", 0.3588, 0.187, 0.832], ["In", 0.0114, 0.2458, 0.9384], ["O", 0.6633, 0.2987, 0.9624], ["O", 0.7689, 0.3972, 0.7155], ["O", 0.1634, 0.3453, 0.6103], ["In", 0.2863, 0.7428, 0.6482], ["O", 0.5275, 0.9098, 0.7509], ["O", 0.6456, 0.2883, 0.611], ["In", 0.33, 0.5035, 0.6286], ["P", 0.6637, 0.1615, 0.6212], ["O", 0.9727, 0.4897, 0.6115], ["O", 0.384, 0.736, 0.7871], ["O", 0.8522, 0.6327, 0.6136], ["In", 0.7519, 0.9117, 0.8712], ["O", 0.166, 0.5315, 0.8552], ["O", 0.509, 0.1227, 0.859], ["O", 0.7273, 0.9264, 0.6519], ["O", 0.0862, 0.0151, 0.969], ["In", 0.7726, 0.728, 0.757], ["P", 0.6289, 0.7786, 0.6422], ["In", 0.5593, 0.5244, 0.8637], ["O", 0.9155, 0.8742, 0.8797], ["In", 0.7165, 0.9978, 0.9378], ["O", 0.1763, 0.3069, 0.8524], ["P", 0.5332, 0.1683, 0.9511], ["P", 0.8975, 0.1344, 0.8121], ["O", 0.8897, 0.5333, 0.8134], ["P", 0.0164, 0.9447, 0.9416], ["O", 0.9312, 0.7289, 0.7326], ["O", 0.046, 0.9073, 0.7691], ["O", 0.1505, 0.9641, 0.7234], ["O", 0.6915, 0.5058, 0.7532], ["O", 0.5331, 0.032, 0.9617]]}, "structure_after_r2scan": {"lattice_angstrom": [[9.567, 5.524, 0.0], [-9.567, 5.524, 0.0], [0.0, 0.0, 48.871]], "sites_fractional": [["Ga", 0.9967, 0.4975, 0.5737], ["Ga", 0.1644, 0.8361, 0.5709], ["Ga", 0.9948, 0.0009, 0.5758], ["Ga", 0.1647, 0.3317, 0.5747], ["Ga", 0.3291, 0.6689, 0.5736], ["Ga", 0.3267, 0.1627, 0.5746], ["Ga", 0.5005, 0.499, 0.574], ["Ga", 0.6646, 0.8311, 0.5749], ["Ga", 0.5022, 0.0008, 0.5716], ["Ga", 0.6622, 0.3289, 0.5723], ["Ga", 0.8369, 0.6667, 0.5746], ["Ga", 0.831, 0.168, 0.5733], ["N", 0.161, 0.6663, 0.5605], ["N", 0.335, 0.0015, 0.5604], ["N", 0.1632, 0.1637, 0.5611], ["N", 0.3347, 0.5028, 0.5613], ["N", 0.4987, 0.832, 0.5608], ["N", 0.4945, 0.3287, 0.5614], ["N", 0.6695, 0.6656, 0.5618], ["N", 0.8274, 0.9995, 0.5614], ["N", 0.6664, 0.1674, 0.5588], ["N", 0.8292, 0.4975, 0.5609], ["N", 0.9958, 0.834, 0.5607], ["N", 0.998, 0.3332, 0.5609], ["Ga", 0.1659, 0.6662, 0.5207], ["Ga", 0.3341, 0.0012, 0.5205], ["Ga", 0.1659, 0.1661, 0.5214], ["Ga", 0.3335, 0.5002, 0.5214], ["Ga", 0.5001, 0.8328, 0.521], ["Ga", 0.4987, 0.3324, 0.5211], ["Ga", 0.6675, 0.6666, 0.5215], ["Ga", 0.8326, 0.9998, 0.5215], ["Ga", 0.6673, 0.167, 0.5199], ["Ga", 0.833, 0.5001, 0.521], ["Ga", 0.9984, 0.8336, 0.521], ["Ga", 1.0, 0.3333, 0.5211], ["N", 0.0, 0.5, 0.5079], ["N", 0.1667, 0.8333, 0.5079], ["N", 0.0, 0.0, 0.5079], ["N", 0.1667, 0.3333, 0.5079], ["N", 0.3333, 0.6667, 0.5079], ["N", 0.3333, 0.1667, 0.5079], ["N", 0.5, 0.5, 0.5079], ["N", 0.6667, 0.8333, 0.5079], ["N", 0.5, 0.0, 0.5079], ["N", 0.6667, 0.3333, 0.5079], ["N", 0.8333, 0.6667, 0.5079], ["N", 0.8333, 0.1667, 0.5079], ["Ga", 0.0, 0.5, 0.4678], ["Ga", 0.1667, 0.8333, 0.4678], ["Ga", 0.0, 0.0, 0.4678], ["Ga", 0.1667, 0.3333, 0.4678], ["Ga", 0.3333, 0.6667, 0.4678], ["Ga", 0.3333, 0.1667, 0.4678], ["Ga", 0.5, 0.5, 0.4678], ["Ga", 0.6667, 0.8333, 0.4678], ["Ga", 0.5, 0.0, 0.4678], ["Ga", 0.6667, 0.3333, 0.4678], ["Ga", 0.8333, 0.6667, 0.4678], ["Ga", 0.8333, 0.1667, 0.4678], ["N", 0.1667, 0.6667, 0.4547], ["N", 0.3333, 1.0, 0.4547], ["N", 0.1667, 0.1667, 0.4547], ["N", 0.3333, 0.5, 0.4547], ["N", 0.5, 0.8333, 0.4547], ["N", 0.5, 0.3333, 0.4547], ["N", 0.6667, 0.6667, 0.4547], ["N", 0.8333, 1.0, 0.4547], ["N", 0.6667, 0.1667, 0.4547], ["N", 0.8333, 0.5, 0.4547], ["N", 0.0, 0.8333, 0.4547], ["N", 1.0, 0.3333, 0.4547], ["Ga", 0.1667, 0.6667, 0.4147], ["Ga", 0.3333, 1.0, 0.4147], ["Ga", 0.1667, 0.1667, 0.4147], ["Ga", 0.3333, 0.5, 0.4147], ["Ga", 0.5, 0.8333, 0.4147], ["Ga", 0.5, 0.3333, 0.4147], ["Ga", 0.6667, 0.6667, 0.4147], ["Ga", 0.8333, 1.0, 0.4147], ["Ga", 0.6667, 0.1667, 0.4147], ["Ga", 0.8333, 0.5, 0.4147], ["Ga", 0.0, 0.8333, 0.4147], ["Ga", 1.0, 0.3333, 0.4147], ["N", 0.0, 0.5, 0.4016], ["N", 0.1667, 0.8333, 0.4016], ["N", 0.0, 0.0, 0.4016], ["N", 0.1667, 0.3333, 0.4016], ["N", 0.3333, 0.6667, 0.4016], ["N", 0.3333, 0.1667, 0.4016], ["N", 0.5, 0.5, 0.4016], ["N", 0.6667, 0.8333, 0.4016], ["N", 0.5, 0.0, 0.4016], ["N", 0.6667, 0.3333, 0.4016], ["N", 0.8333, 0.6667, 0.4016], ["N", 0.8333, 0.1667, 0.4016], ["Ga", 0.0, 0.5, 0.3615], ["Ga", 0.1667, 0.8333, 0.3615], ["Ga", 0.0, 0.0, 0.3615], ["Ga", 0.1667, 0.3333, 0.3615], ["Ga", 0.3333, 0.6667, 0.3615], ["Ga", 0.3333, 0.1667, 0.3615], ["Ga", 0.5, 0.5, 0.3615], ["Ga", 0.6667, 0.8333, 0.3615], ["Ga", 0.5, 0.0, 0.3615], ["Ga", 0.6667, 0.3333, 0.3615], ["Ga", 0.8333, 0.6667, 0.3615], ["Ga", 0.8333, 0.1667, 0.3615], ["N", 0.1667, 0.6667, 0.3484], ["N", 0.3333, 1.0, 0.3484], ["N", 0.1667, 0.1667, 0.3484], ["N", 0.3333, 0.5, 0.3484], ["N", 0.5, 0.8333, 0.3484], ["N", 0.5, 0.3333, 0.3484], ["N", 0.6667, 0.6667, 0.3484], ["N", 0.8333, 1.0, 0.3484], ["N", 0.6667, 0.1667, 0.3484], ["N", 0.8333, 0.5, 0.3484], ["N", 0.0, 0.8333, 0.3484], ["N", 1.0, 0.3333, 0.3484], ["H", 0.3333, 1.0, 0.3276], ["H", 0.1667, 0.1667, 0.3276], ["H", 0.3333, 0.5, 0.3276], ["H", 0.5, 0.8333, 0.3276], ["H", 0.6667, 0.6667, 0.3276], ["H", 0.6667, 0.1667, 0.3276], ["H", 0.8333, 0.5, 0.3276], ["H", 0.0, 0.8333, 0.3276], ["H", 1.0, 0.3333, 0.3276], ["Ga", 0.0055, 0.5049, 0.9998], ["Ga", 0.1692, 0.8328, 0.0021], ["Ga", 0.009, 0.0033, 0.0037], ["Ga", 0.1659, 0.3333, 0.9966], ["Ga", 0.3349, 0.6679, 0.0004], ["Ga", 0.3379, 0.1682, 0.999], ["Ga", 0.505, 0.5023, 0.9974], ["Ga", 0.6661, 0.8336, 0.0024], ["Ga", 0.5015, 0.0013, 0.0017], ["Ga", 0.6674, 0.3343, 0.0005], ["Ga", 0.8354, 0.6771, 0.9998], ["Ga", 0.8332, 0.1672, 0.0009], ["N", 0.1689, 0.6661, 0.0149], ["N", 0.3348, 0.002, 0.0134], ["N", 0.1754, 0.1739, 0.013], ["N", 0.3353, 0.4994, 0.0111], ["N", 0.4981, 0.8353, 0.0142], ["N", 0.5016, 0.3355, 0.0127], ["N", 0.6679, 0.6673, 0.0137], ["N", 0.838, 0.0008, 0.0135], ["N", 0.6679, 0.1682, 0.0143], ["N", 0.8353, 0.5056, 0.0107], ["N", 0.0027, 0.8316, 0.0148], ["N", 0.0014, 0.336, 0.0123], ["Ga", 0.1671, 0.6663, 0.0538], ["Ga", 0.3336, 0.0008, 0.0532], ["Ga", 0.1695, 0.1695, 0.0529], ["Ga", 0.3336, 0.4992, 0.0518], ["Ga", 0.4988, 0.8333, 0.0537], ["Ga", 0.4998, 0.334, 0.0525], ["Ga", 0.6663, 0.6656, 0.0532], ["Ga", 0.8337, 0.0002, 0.0535], ["Ga", 0.6669, 0.1669, 0.0536], ["Ga", 0.8339, 0.5011, 0.0523], ["Ga", 0.9999, 0.832, 0.054], ["Ga", 0.0012, 0.3341, 0.0525], ["N", 0.0, 0.5, 0.0662], ["N", 0.1667, 0.8333, 0.0662], ["N", 0.0, 0.0, 0.0662], ["N", 0.1667, 0.3333, 0.0662], ["N", 0.3333, 0.6667, 0.0662], ["N", 0.3333, 0.1667, 0.0662], ["N", 0.5, 0.5, 0.0662], ["N", 0.6667, 0.8333, 0.0662], ["N", 0.5, 0.0, 0.0662], ["N", 0.6667, 0.3333, 0.0662], ["N", 0.8333, 0.6667, 0.0662], ["N", 0.8333, 0.1667, 0.0662], ["Ga", 0.0, 0.5, 0.1063], ["Ga", 0.1667, 0.8333, 0.1063], ["Ga", 0.0, 0.0, 0.1063], ["Ga", 0.1667, 0.3333, 0.1063], ["Ga", 0.3333, 0.6667, 0.1063], ["Ga", 0.3333, 0.1667, 0.1063], ["Ga", 0.5, 0.5, 0.1063], ["Ga", 0.6667, 0.8333, 0.1063], ["Ga", 0.5, 0.0, 0.1063], ["Ga", 0.6667, 0.3333, 0.1063], ["Ga", 0.8333, 0.6667, 0.1063], ["Ga", 0.8333, 0.1667, 0.1063], ["N", 0.1667, 0.6667, 0.1194], ["N", 0.3333, 1.0, 0.1194], ["N", 0.1667, 0.1667, 0.1194], ["N", 0.3333, 0.5, 0.1194], ["N", 0.5, 0.8333, 0.1194], ["N", 0.5, 0.3333, 0.1194], ["N", 0.6667, 0.6667, 0.1194], ["N", 0.8333, 1.0, 0.1194], ["N", 0.6667, 0.1667, 0.1194], ["N", 0.8333, 0.5, 0.1194], ["N", 0.0, 0.8333, 0.1194], ["N", 1.0, 0.3333, 0.1194], ["Ga", 0.1667, 0.6667, 0.1594], ["Ga", 0.3333, 1.0, 0.1594], ["Ga", 0.1667, 0.1667, 0.1594], ["Ga", 0.3333, 0.5, 0.1594], ["Ga", 0.5, 0.8333, 0.1594], ["Ga", 0.5, 0.3333, 0.1594], ["Ga", 0.6667, 0.6667, 0.1594], ["Ga", 0.8333, 1.0, 0.1594], ["Ga", 0.6667, 0.1667, 0.1594], ["Ga", 0.8333, 0.5, 0.1594], ["Ga", 0.0, 0.8333, 0.1594], ["Ga", 1.0, 0.3333, 0.1594], ["N", 0.0, 0.5, 0.1725], ["N", 0.1667, 0.8333, 0.1725], ["N", 0.0, 0.0, 0.1725], ["N", 0.1667, 0.3333, 0.1725], ["N", 0.3333, 0.6667, 0.1725], ["N", 0.3333, 0.1667, 0.1725], ["N", 0.5, 0.5, 0.1725], ["N", 0.6667, 0.8333, 0.1725], ["N", 0.5, 0.0, 0.1725], ["N", 0.6667, 0.3333, 0.1725], ["N", 0.8333, 0.6667, 0.1725], ["N", 0.8333, 0.1667, 0.1725], ["Ga", 0.0, 0.5, 0.2126], ["Ga", 0.1667, 0.8333, 0.2126], ["Ga", 0.0, 0.0, 0.2126], ["Ga", 0.1667, 0.3333, 0.2126], ["Ga", 0.3333, 0.6667, 0.2126], ["Ga", 0.3333, 0.1667, 0.2126], ["Ga", 0.5, 0.5, 0.2126], ["Ga", 0.6667, 0.8333, 0.2126], ["Ga", 0.5, 0.0, 0.2126], ["Ga", 0.6667, 0.3333, 0.2126], ["Ga", 0.8333, 0.6667, 0.2126], ["Ga", 0.8333, 0.1667, 0.2126], ["N", 0.1667, 0.6667, 0.2257], ["N", 0.3333, 1.0, 0.2257], ["N", 0.1667, 0.1667, 0.2257], ["N", 0.3333, 0.5, 0.2257], ["N", 0.5, 0.8333, 0.2257], ["N", 0.5, 0.3333, 0.2257], ["N", 0.6667, 0.6667, 0.2257], ["N", 0.8333, 1.0, 0.2257], ["N", 0.6667, 0.1667, 0.2257], ["N", 0.8333, 0.5, 0.2257], ["N", 0.0, 0.8333, 0.2257], ["N", 1.0, 0.3333, 0.2257], ["H", 0.3333, 1.0, 0.2465], ["H", 0.1667, 0.1667, 0.2465], ["H", 0.3333, 0.5, 0.2465], ["H", 0.5, 0.8333, 0.2465], ["H", 0.6667, 0.6667, 0.2465], ["H", 0.6667, 0.1667, 0.2465], ["H", 0.8333, 0.5, 0.2465], ["H", 0.0, 0.8333, 0.2465], ["H", 1.0, 0.3333, 0.2465], ["P", 0.2248, 0.4662, 0.8579], ["O", 0.7664, 0.6868, 0.7965], ["O", 0.5696, 0.3504, 0.677], ["In", 0.9254, 0.4331, 0.8421], ["O", 0.6812, 0.6937, 0.6541], ["O", 0.4392, 0.1124, 0.6985], ["O", 0.641, 0.2185, 0.757], ["O", 0.7987, 0.1815, 0.6107], ["O", 0.7398, 0.043, 0.7923], ["P", 0.2604, 0.3177, 0.6784], ["O", 0.9717, 0.6986, 0.8797], ["O", 0.7758, 0.0811, 0.7156], ["P", 0.7623, 0.5981, 0.8204], ["P", 0.0793, 0.8387, 0.7442], ["P", 0.6772, 0.3509, 0.7412], ["P", 0.8514, 0.7256, 0.8755], ["O", 0.5789, 0.0013, 0.8766], ["O", 0.812, 0.4834, 0.651], ["O", 0.3162, 0.5028, 0.8306], ["In", 0.0908, 0.1031, 0.7662], ["In", 0.4598, 0.7254, 0.8227], ["O", 0.0399, 0.543, 0.9622], ["P", 0.2276, 0.9836, 0.628], ["O", 0.8903, 0.9707, 0.9364], ["O", 0.3149, 0.8488, 0.8731], ["O", 0.5328, 0.1628, 0.9207], ["O", 0.263, 0.2572, 0.7826], ["O", 0.4248, 0.3043, 0.8751], ["O", 0.1265, 0.9719, 0.6519], ["O", 0.385, 0.1591, 0.9617], ["O", 0.8147, 0.9064, 0.7403], ["O", 0.5753, 0.6656, 0.757], ["O", 0.1889, 0.3767, 0.6981], ["In", 0.625, 0.6755, 0.9385], ["O", 0.8435, 0.7546, 0.9624], ["O", 0.4789, 0.7349, 0.6528], ["O", 0.3318, 0.5151, 0.881], ["O", 0.1814, 0.6902, 0.9218], ["O", 0.961, 0.9781, 0.6114], ["In", 0.6273, 0.4955, 0.6419], ["O", 0.2787, 0.7978, 0.6887], ["O", 0.7847, 0.3826, 0.8716], ["O", 0.0636, 0.5076, 0.706], ["O", 0.5396, 0.504, 0.961], ["O", 0.8165, 0.1505, 0.964], ["O", 0.3242, 0.2546, 0.6994], ["O", 0.1511, 0.2093, 0.6611], ["In", 0.6769, 0.0507, 0.7532], ["O", 0.8998, 0.2775, 0.8149], ["P", 0.3364, 0.1517, 0.8672], ["In", 0.694, 0.2122, 0.8928], ["O", 0.6225, 0.7798, 0.6108], ["In", 0.2303, 0.6844, 0.7231], ["O", 0.3468, 0.6047, 0.7369], ["O", 0.9604, 0.3103, 0.6729], ["O", 0.8054, 0.0536, 0.8418], ["O", 0.1611, 0.8606, 0.6082], ["O", 0.3048, 0.6664, 0.9628], ["P", 0.4717, 0.2611, 0.6996], ["O", 0.6494, 0.1584, 0.6518], ["O", 0.6149, 0.493, 0.8301], ["O", 0.537, 0.026, 0.6091], ["P", 0.0951, 0.4335, 0.6836], ["P", 0.9341, 0.5827, 0.6304], ["O", 0.15, 0.3117, 0.9595], ["O", 0.1729, 0.7782, 0.752], ["In", 0.9526, 0.0277, 0.6501], ["O", 0.4915, 0.4763, 0.6116], ["O", 0.8262, 0.7145, 0.8436], ["O", 0.9223, 0.987, 0.6924], ["In", 0.7756, 0.313, 0.6776], ["P", 0.1769, 0.6756, 0.9525], ["In", 0.1603, 0.8382, 0.8988], ["P", 0.4452, 0.9589, 0.8594], ["O", 0.0116, 0.1486, 0.7332], ["O", 0.7122, 0.6183, 0.89], ["O", 0.6176, 0.8154, 0.9119], ["O", 0.3356, 0.9646, 0.6452], ["O", 0.026, 0.8479, 0.9263], ["O", 0.0561, 0.6807, 0.6478], ["O", 0.4593, 0.9124, 0.8309], ["P", 0.8814, 0.0269, 0.719], ["O", 0.3852, 0.4333, 0.6639], ["O", 0.1899, 0.5262, 0.6608], ["O", 0.9862, 0.1126, 0.8045], ["O", 0.6204, 0.8166, 0.9667], ["O", 0.1833, 0.8076, 0.9652], ["O", 0.5291, 0.3264, 0.7281], ["In", 0.1996, 0.256, 0.8205], ["O", 0.2525, 0.0563, 0.8906], ["O", 0.3002, 0.6607, 0.6106], ["O", 0.297, 0.1237, 0.613], ["O", 0.5832, 0.7305, 0.8527], ["In", 0.2364, 0.9554, 0.6865], ["O", 0.8118, 0.1269, 0.9086], ["P", 0.465, 0.7076, 0.7558], ["O", 0.2512, 0.1255, 0.8414], ["In", 0.9805, 0.1976, 0.9375], ["O", 0.6497, 0.2971, 0.963], ["O", 0.7693, 0.3675, 0.7166], ["O", 0.1619, 0.3323, 0.6109], ["In", 0.2893, 0.7495, 0.6474], ["O", 0.5116, 0.856, 0.7446], ["O", 0.6422, 0.2901, 0.6105], ["In", 0.3232, 0.4999, 0.628], ["P", 0.6578, 0.1627, 0.6207], ["O", 0.9723, 0.4964, 0.6115], ["O", 0.3992, 0.6983, 0.7841], ["O", 0.8515, 0.6397, 0.6135], ["In", 0.7204, 0.9137, 0.8752], ["O", 0.1327, 0.5341, 0.8566], ["O", 0.4522, 0.1063, 0.8583], ["O", 0.7316, 0.9406, 0.6512], ["O", 0.0684, 0.991, 0.9687], ["In", 0.7744, 0.6996, 0.7547], ["P", 0.6301, 0.7914, 0.6425], ["In", 0.5215, 0.5215, 0.8656], ["O", 0.8855, 0.8743, 0.8815], ["In", 0.6706, 0.9787, 0.9403], ["O", 0.131, 0.306, 0.8563], ["P", 0.5201, 0.1679, 0.9516], ["P", 0.8547, 0.1214, 0.814], ["O", 0.8597, 0.539, 0.8167], ["P", 0.9614, 0.892, 0.9478], ["O", 0.9422, 0.7248, 0.7315], ["O", 0.0443, 0.897, 0.7698], ["O", 0.1559, 0.9632, 0.7241], ["O", 0.7254, 0.4808, 0.7576], ["O", 0.5187, 0.0297, 0.9623]]}, "definitions": "The barrier for holes is the channel's valence edge less the insulator's, and that for electrons is the insulator's conduction edge less the channel's. By our own rule, the glass's valence edge passes over one filled level for every 20 anions, which in oxides usually puts it 0.2 to 0.7 eV under the highest, and with nitrogen can put it further. Its conduction edge passes over up to as many empty levels that are spread over fewer than ten atoms.", "run_times": ["r²SCAN and HSE06 on the channel's crystal (4 atoms): 11 s on 16 vCPUs (Intel Xeon).", "melt, quench and vibrations of the glass with PET-MAD, 6 runs (114 atoms): 2,423 to 3,246 s each on 4 vCPUs (AMD EPYC).", "r²SCAN relaxation of the glass in the DFT code, 6 runs (114 atoms): 296 to 1,104 s each on 16 vCPUs (AMD EPYC, Intel Xeon).", "levels of the glass in the DFT code, once with HSE06 and twice with dielectric-dependent PBE0, 6 runs (114 atoms): 406 to 726 s each on 16 vCPUs (AMD EPYC, Intel Xeon).", "melt and quench of the insulator on the channel with PET-MAD, 10 runs (297 atoms): 1,198 to 2,196 s each on 16 vCPUs (AMD EPYC).", "r²SCAN relaxation of the stack in the DFT code, 10 runs (387 atoms): 437 to 771 s each on 16 vCPUs (AMD EPYC)."]}